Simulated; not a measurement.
{"formula": "SrRuTeO6", "space_group": "P312", "property": "dielectric response", "method": {"name": "r²SCAN finite displacements for the vibrations and the Born charges, by forces and Berry phases, and HSE06 perturbation theory for the electronic permittivity, at 0 K, in its magnetic order", "program": "dft", "known_error": "In our tests of this method on magnetic insulators in which HSE06 gave a value, most of them with a U, the electronic permittivity was typically 5% from the measured one (12 crystals, whose mean errors reached 10%), and the static one typically 7% (15, many measured at room temperature, whose mean errors reached 21%), but no tested crystal had a moment on a 4d or 5d metal."}, "notes": ["Perturbation theory here doesn't take r²SCAN with spin, so the electronic permittivity is HSE06's, on the same structure.", "The indices and the reflectance, at normal incidence, hold well below the gap and above the vibrations, and the polarisability is by Clausius and Mossotti's relation. A single permittivity is a mean over directions, and the single index and the reflectance follow from the mean electronic permittivity. The principal indices are listed lowest first, and the birefringence is their spread.", "Tensors have x along a and y in the plane of a and b, and a Born tensor is that of the atom at its site's listed position, with a row for each direction of the field.", "The listed frequencies are harmonic, at Γ and transverse, with each degenerate set given once. Stability away from Γ wasn't calculated.", "The static permittivity is for a cell that keeps its shape, so it leaves out any part from a piezoelectric strain.", "The values leave out spin–orbit coupling.", "The remaining notes are on the crystal's structure and ground state.", "The magnetic orders were compared without spin–orbit coupling, which is strong on Ru, and can change which is lowest.", "r²SCAN can choose the wrong magnetic order, or give one to a crystal that really has none."], "caution": "Some of these results are doubtful; see the notes after them.", "values": {"static_permittivity": 10.1, "electronic_permittivity": 3.94, "ionic_permittivity": 6.13, "refractive_index": 1.99, "principal_refractive_indices": [1.724, 2.105, 2.105], "birefringence": 0.381, "reflectance_below_the_gap": 0.109, "electronic_polarisability_Å3_per_formula_unit": 15.1, "static_permittivity_tensor": [[11.8, 0, 0], [0, 11.8, 0], [0, 0, 6.71]], "electronic_permittivity_tensor": [[4.43, 0, 0], [0, 4.43, 0], [0, 0, 2.97]], "born_charges_e": [{"site": "Sr", "mean": 2.76, "tensor": [[2.46, 0, 0], [0, 2.46, 0], [0, 0, 3.36]]}, {"site": "Ru", "mean": 3.14, "tensor": [[3.65, 0, 0], [0, 3.65, 0], [0, 0, 2.1]]}, {"site": "Te", "mean": 4.96, "tensor": [[6.28, 0, 0], [0, 6.28, 0], [0, 0, 2.33]]}, {"site": "O", "mean": -1.81, "tensor": [[-1.57, 0.19, 0.41], [-0.02, -2.56, -0.64], [0.5, -0.2, -1.3]]}], "infrared_active_frequencies_cm-1": [123, 139, 182, 213, 249, 286, 335, 397, 516, 545, 561, 626, 668], "permittivity_that_each_adds": [1.46, 0.89, 0.01, 0.14, 0.1, 0.21, 0.3, 2.2, 0.33, 0.0, 0.24, 0.25, 0.02], "other_optical_frequencies_cm-1": [297, 585, 672], "highest_polar_longitudinal_frequency_cm-1": 706}, "structure": {"cell": {"a": 5.241, "c": 5.361}, "sites": [["Sr", "1a", 0, 0, 0], ["Ru", "1d", "1/3", "2/3", 0.5], ["Te", "1f", "2/3", "1/3", 0.5], ["O", "6l", 0.3829, 0.0069, 0.7036]], "relaxed_in": "r²SCAN", "starting_structure": "a calculated one from the Alexandria database"}, "ground_state": {"method": "r²SCAN", "program": "dft", "energy_above_hull_meV_per_atom": 0, "magnetic_order": "antiferromagnetic", "kind_of_order_is_decided_in_this_method": false}, "notes_on_the_results": {"notes": ["Of the 6.13 that the ions add to the mean permittivity, 2.20 comes from the vibration at 397 cm⁻¹ (kinetic energy 84% O and 15% Te), 1.46 from that at 123 cm⁻¹ (78% Sr) and 0.89 from that at 139 cm⁻¹ (64% Sr, 25% O and 11% Ru). The polar vibrations' mean frequency, weighted by what each adds and taken over inverse squares, is 191 cm⁻¹.", "The lowest optical vibration's kinetic energy is 78% Sr, and the highest one's 100% O.", "Where the gap without exact exchange is narrow or closed, as it is here, HSE06's electronic permittivity can be far off.", "For comparison, the crystal was relaxed again and calculated wholly in PBEsol, with a U of 3.5 eV on Ru. Its volume there is 0.7% smaller. Its gap on the k-mesh is then 1.35 eV. That gives a mean electronic permittivity of 4.53 and a static one of 11.0, with the lowest vibration at 120 cm⁻¹. That relaxation, and any run in PBEsol with phonons or Berry phases, count in this record's times, but not in its values.", "The remaining notes are on the crystal's structure and ground state.", "The magnetic order is undecided, since the lowest states are too close to rank with confidence.", "The gap depends on the order: in r²SCAN and on the same k-points, another state, with a net moment of 2.0 μB per formula unit, has a gap that is 0.10 eV narrower.", "Without a U, the gap in r²SCAN of a compound with moments on an open d shell can be several times too narrow."]}, "run_times": {"this_property": ["r²SCAN finite-difference Γ-point phonons with their ground state (18 atoms, 196 k-points, spin-polarised): 17 min on 16 vCPUs (Intel Xeon).", "r²SCAN single point with Berry-phase polarisation, 10 runs (18 atoms, 196 k-points, spin-polarised): 20 to 81 s each on 16 vCPUs (Intel Xeon), summing to 9.6 min.", "HSE06 single point (18 atoms, 48 k-points, spin-polarised): 99 s on 16 vCPUs (Intel Xeon).", "HSE06 DFPT permittivity and Born charges with their ground state (18 atoms, 48 k-points, further k-points of its own for the field's response, spin-polarised): 2.9 min on 32 vCPUs (AMD EPYC).", "PBEsol+U single point, 5 runs (18 atoms, spin-polarised): from 11 s (32 k-points, light settings) to 33 s (196 k-points) on 4 vCPUs (AMD EPYC), summing to 86 s.", "PBEsol+U search for the lowest filling of the orbitals, 2 runs (18 atoms, 12 k-points, spin-polarised, light settings): 7 to 49 s each on 4 vCPUs (AMD EPYC).", "PBEsol+U relaxation (18 atoms, 48 k-points, spin-polarised, 5 steps): 23 s on 4 vCPUs (AMD EPYC).", "PBEsol+U single point with band energies, 3 runs (18 atoms, 196 k-points, spin-polarised): from 13 s (bands at 20 k-points) to 21 s (bands at 42 k-points) on 16 vCPUs (AMD EPYC), summing to 49 s.", "PBEsol+U DFPT Γ-point phonons, permittivity and Born charges with their ground state (18 atoms, 108 k-points, further k-points of its own for the field's response, spin-polarised): 2.9 min on 16 vCPUs (Intel Xeon).", "Together these used 10 vCPU-hours."]}}